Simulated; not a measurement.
{"formula": "YMo2SbO9", "space_group": "C2/c", "property": "point defect", "of": {"defect": "Sn on Sb's site"}, "method": {"name": "r²SCAN supercell at one k-point, searched from several starting structures in PBEsol, corrected for its size, and set against HSE06's band edges", "program": "VASP 6.6.1, with our DFT code for the band edges and the permittivity, and pydefect 0.10.1 for the correction"}, "notes": ["Charges from +1 to −1 were calculated, in a supercell of 52 atoms whose images lie 9.6 Å apart. There, at one mean-value k-point, away from Γ, VASP relaxed eight defect structures with PBEsol, and then, with r²SCAN, the best at each charge that the defect held. A relaxation stops, often at its first step in the second functional, once it is predicted to gain under 4 meV more in the first or 8 meV in the second, and that gain is counted. One that runs out of steps may have up to 50 meV left. The size correction (after Kumagai and Oba) uses a static permittivity of 9.2 to 13.6 by axis.", "Only the nearest neighbours are listed, so longer bonds may be left out.", "The remaining notes are on the crystal's structure and ground state.", "In a wide-gap oxide of Ti, V, Nb, Ta, Mo or W, the gap in r²SCAN is typically 0 to 15% below the measured edge of absorption, by our tests."], "caution": "Some of these results are doubtful; see the notes after them.", "values": {"stable_charges": null, "transition_levels": null, "formation_energy_with_fermi_level_at_valence_band_top_eV": null, "formation_energy_with_fermi_level_in_mid_gap_eV": null}, "structure": {"cell": {"a": 12.914, "b": 14.119, "c": 10.712, "beta": 123.86}, "sites": [["Y", "4e", 0, 0.1258, 0.25], ["Y", "4e", 0, 0.6714, 0.25], ["Mo", "8f", 0.1533, 0.1067, 0.0267], ["Mo", "8f", 0.2464, 0.1879, 0.6957], ["Sb", "8f", 0.135, 0.4822, 0.5343], ["O", "8f", 0.0182, 0.4416, 0.6011], ["O", "8f", 0.0806, 0.0147, 0.899], ["O", "8f", 0.0831, 0.2141, 0.9341], ["O", "8f", 0.1176, 0.263, 0.2729], ["O", "8f", 0.1343, 0.0883, 0.176], ["O", "8f", 0.1402, 0.1648, 0.5046], ["O", "8f", 0.1791, 0.269, 0.7549], ["O", "8f", 0.1876, 0.4085, 0.9231], ["O", "8f", 0.2133, 0.4232, 0.2013]], "relaxed_in": "r²SCAN", "starting_structure": "a calculated one from the Materials Project"}, "ground_state": {"method": "r²SCAN", "program": "our DFT code", "energy_above_hull_meV_per_atom": 0, "magnetic_order": "none"}, "notes_on_the_results": {"notes": ["The band edges are HSE06's, by our DFT code, 4.2 eV apart. Aligned by the mean electrostatic potential, HSE06's valence-band top lies 0.44 eV below r²SCAN's, and its conduction-band bottom 0.36 eV above r²SCAN's, whose gap is 3.43 eV with the supercell's settings. These values leave out spin–orbit coupling, which hardly changes the ground state's gap. Unless it is said below, a deep level stays put while those edges move, so its depth changes by that edge's shift.", "The defect's levels aren't settled, since at a charge of +1 the whole cell rearranged. Started from the same rearrangement, the perfect supercell gains nothing that matters in PBEsol, so the rearrangement is the defect's own, and reaches too far for this cell.", "The study goes on without counting those runs of the defect, so none of the numbers below is settled. That leaves no calculated state at a charge of +1, though one there may be stable. It may lie far lower, so any formation energy below may be far too high, and any charge beyond those that were calculated is a guess. As the Fermi level rises through the gap, the defect's charge goes from 0 to −1. (0/−1) lies 1.72 eV above the valence-band top and 2.51 eV below the conduction-band bottom. A missing state could only deepen the acceptor level.", "At a charge of −1, it has 4 O at 2.14 to 2.40 Å, where Sb had 4 O at 1.99 to 2.27 Å. At a charge of 0, with one unpaired electron and 46% of the atoms' spin on one Sn, it has 4 O at 2.02 to 2.20 Å, where Sb had 4 O at 1.99 to 2.27 Å.", "Formation energy, not settled: 1.45 eV with the Fermi level in mid-gap (1.84 eV at the valence-band top and −0.67 eV at the conduction-band bottom), under the conditions of growth that favour the defect most, with chemical potentials, counted from the elements at 0 K, of −1.29 eV for Sn and −0.36 eV for Sb, in equilibrium with solid Y₂Mo₃O₁₂ (structure by analogy), solid MoO₂ from the Materials Project and solid SnO₂ from the Materials Project. Where the energy is below zero, the defect would form until it had moved the Fermi level.", "At a charge of 0 the defect can capture an electron from the conduction-band bottom, which frees 2.51 eV. Its luminescence isn't settled, since its levels aren't, so these numbers are only for information. The atoms then move, by 3.8 amu^½ Å in mass-weighted distance, and give 1.03 eV to phonons, so the emission peaks at 1.48 eV. Of that relaxation, 0.35 eV is the correction for the cell's size, mostly for the ions' polarisation beyond it. The motion and its forces are only those within the cell. By the forces that set off that motion, the phonons' mean energy is 57 meV, and so the Huang–Rhys factor is 18. That makes the band 0.57 eV wide at half its height in the cold, and 0.64 eV at 300 K. The two states' parabolas cross 0.54 eV up, which is the classical barrier to capture without light. Any error in HSE06's gap passes into these energies.", "At a charge of +1 at least one starting structure didn't settle, or rearranged the whole cell, and is left out.", "These further numbers aren't settled. A state at a charge of +1 isn't counted, since the whole cell rearranged. If it is counted, then by r²SCAN's own states, at +1, 0 and −1, (+1/−1) lies 1.74 eV above the valence-band top."], "on_the_method": {"known_error": "Twenty donors' levels were 0.15 eV from measured ones on average, but the seven deeper than 0.1 eV were 0.4 off and the worst 1.4; formation energies were 0.5 eV off for Schottky and Frenkel pairs, nearly all in halides, and a like calculation of neutral oxygen vacancies was 0.8 eV off."}}, "run_times": {"this_property": ["Our DFT code, r²SCAN single point (52 atoms, 18 k-points): 14 s on 16 vCPUs (AMD EPYC).", "Our DFT code, HSE06 single point with band energies (52 atoms, 8 k-points, bands at 2 k-points): 4.5 min on 32 vCPUs (AMD EPYC).", "Our DFT code, r²SCAN single point with band energies (52 atoms, 3×3×3 k-mesh, bands at 4 k-points): 19 s on 16 vCPUs (AMD EPYC).", "Our DFT code, r²SCAN DFPT Γ-point phonons, permittivity and Born charges with their ground state (52 atoms, 18 k-points, further k-points of its own for the field's response): 5.3 min on 16 vCPUs (AMD EPYC).", "pydefect, finite-size charge corrections, 9 runs: 2 s each on 4 vCPUs (Intel Xeon), summing to 18 s.", "Its runs, timed or not, include those on the perfect crystal, and any on an element, but not those behind its hull of competing phases."]}}